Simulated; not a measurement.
{"formula": "Ba2AuSn", "space_group": "P2_1/m", "property": "plasma frequency and Fermi velocity", "method": {"name": "r²SCAN", "program": "The DFT code and BoltzTraP2 26.3.1", "known_error": "In our tests on 28 metals, its plasma frequencies missed the measured ones by 13% in the median and were mostly too high, most of all in the magnets Fe and FeSn, at 1.7 and 2.6 times the measured."}, "notes": ["BoltzTraP2 interpolated the bands from 497 irreducible k-points. The sums over the Fermi surface are at 300 K, without spin–orbit coupling. The plasma frequency is Drude's, unscreened. All electrons are taken to have one mean free path λ, which isn't calculated. Correlations that make electrons heavier are left out."], "values": {"plasma_frequency_eV": 2.12, "rms_fermi_velocity_1e5_m_per_s": 3.26, "resistivity_times_mean_free_path_1e-16_ohm_m2": 38.2, "lowest_plasma_frequency_eV": 1.45, "highest_plasma_frequency_eV": 2.9, "resistivity_times_mean_free_path_along_best_axis_1e-16_ohm_m2": 21.1, "resistivity_times_mean_free_path_along_worst_axis_1e-16_ohm_m2": 74.6}, "structure": {"cell": {"a": 6.647, "b": 4.956, "c": 9.576, "beta": 109.25}, "sites": [["Ba", "2e", 0.1989, 0.25, 0.4235], ["Ba", "2e", 0.7205, 0.25, 0.9369], ["Au", "2e", 0.176, 0.25, 0.7811], ["Sn", "2e", 0.6378, 0.25, 0.2829]], "relaxed_in": "r²SCAN", "starting_structure": "a calculated one from the Alexandria database"}, "ground_state": {"method": "r²SCAN", "program": "dft", "energy_above_hull_meV_per_atom": 73, "magnetic_order": "none"}, "notes_on_the_results": {"notes": ["The plasma frequency is 2.90 eV along b, 1.73 at 8° from a and 1.45 at 8° from the normal to the ab plane, with a root mean square of 2.12. On their own k-mesh, these sums have 0.60 states per eV and atom at the Fermi level.", "The resistivity times λ is 21.1 × 10⁻¹⁶ Ω m² along b, 56.4 at 5° from a and 74.6 at 5° from the normal to the ab plane, with a harmonic mean of 38.2."]}, "run_times": {"this_property": ["r²SCAN single point with band energies, 5 runs (8 atoms, 144 k-points): from 14 s (bands at 78 k-points) to 35 s (bands at 320 k-points) on 16 vCPUs (Intel Xeon), summing to 1.9 min.", "BoltzTraP2, band interpolation and Boltzmann transport, 3 runs (8 atoms, 5 bands): from 3 s (78 irreducible k-points) to 3 s (497 irreducible k-points) on 4 vCPUs (AMD EPYC), summing to 9 s.", "Together these used 30 vCPU-minutes."]}}